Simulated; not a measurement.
{"formula": "Sr3NiIr2O9", "space_group": "P-3m1", "property": "plasma frequency and Fermi velocity", "method": {"name": "r²SCAN+U (U = 2.4 eV on Ni)", "program": "The DFT code and BoltzTraP2 26.3.1", "known_error": "In our tests on 28 metals, its plasma frequencies missed the measured ones by 13% in the median and were mostly too high, most of all in the magnets Fe and FeSn, at 1.7 and 2.6 times the measured."}, "notes": ["BoltzTraP2 interpolated the bands from 131 irreducible k-points. The sums over the Fermi surface are at 300 K, without spin–orbit coupling. The plasma frequency is Drude's, unscreened. All electrons are taken to have one mean free path λ, which isn't calculated. Correlations that make electrons heavier are left out.", "These figures depend on the U, and this method can leave a real Mott insulator metallic.", "These are the figures of the magnetic order that is given, and can change much with that order.", "The remaining notes are on the crystal's structure and ground state.", "The magnetic orders were compared without spin–orbit coupling, which is strong on Ir, and can change which is lowest.", "r²SCAN+U can choose the wrong magnetic order, or give one to a crystal that really has none."], "caution": "The crystal's structure or ground state is in some doubt; see the notes after the results.", "values": {"plasma_frequency_eV": 1.89, "rms_fermi_velocity_1e5_m_per_s": 3.03, "resistivity_times_mean_free_path_1e-16_ohm_m2": 42.5, "lowest_plasma_frequency_eV": 1.13, "highest_plasma_frequency_eV": 2.18, "resistivity_times_mean_free_path_along_best_axis_1e-16_ohm_m2": 32.4, "resistivity_times_mean_free_path_along_worst_axis_1e-16_ohm_m2": 114, "spin_polarisation_of_current_percent": -100}, "structure": {"cell": {"a": 5.575, "c": 6.844}, "sites": [["Sr", "1a", 0, 0, 0], ["Sr", "2d", "1/3", "2/3", 0.347], ["Ni", "1b", 0, 0, 0.5], ["Ir", "2d", "1/3", "2/3", 0.833], ["O", "3e", 0.5, 0, 0], ["O", "6i", 0.1704, 0.8296, 0.6721]], "relaxed_in": "r²SCAN+U (U = 2.4 eV on Ni)", "starting_structure": "a calculated one from the Alexandria database"}, "ground_state": {"method": "r²SCAN+U", "program": "dft", "energy_above_hull_meV_per_atom": 25, "magnetic_order": "ferromagnetic"}, "notes_on_the_results": {"notes": ["The plasma frequency is 2.18 eV in the ab plane and 1.13 along c, with a root mean square of 1.89.", "The resistivity times λ is 32.4 × 10⁻¹⁶ Ω m² in the ab plane and 114 along c, with a harmonic mean of 42.5.", "The mean plasma frequency is 0.00 eV for the majority spin and 1.89 eV for the minority spin, which add in squares. In these sums the two spins have 0.00 and 0.18 states per eV and atom. With one relaxation time, the current's spin polarisation is 100%, in favour of the minority spin.", "The remaining notes are on the crystal's structure and ground state.", "The Ir ions lie on a symmetry axis and, by a rough count from the net moment, may have their d level partly filled, and no run started from a Jahn–Teller distortion that alternates from ion to ion. So r²SCAN+U could have missed a gap that needs such a distortion, or an order of the orbitals or charges.", "The crystal comes out as a metal with its U, which suits insulators: a U favours moments, and an order of charges or orbitals that would open a gap can be missed."]}, "run_times": {"this_property": ["r²SCAN+U single point with band energies, 3 runs (15 atoms, 1,152 k-points, spin-polarised): from 34 s (bands at 60 k-points) to 56 s (bands at 320 k-points) on 16 vCPUs (AMD EPYC), summing to 2.2 min.", "BoltzTraP2, band interpolation and Boltzmann transport, 2 runs (15 atoms, 9 bands): 3 s (131 irreducible k-points) and 4 s (60 irreducible k-points) on 4 vCPUs (Intel Xeon).", "Together these used 36 vCPU-minutes."]}}